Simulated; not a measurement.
{"formula": "Y2Ni3Ge4", "space_group": "Cmce", "property": "electric field gradients and quadrupole couplings", "method": {"name": "r²SCAN", "program": "our DFT code", "known_error": "In our tests on 74 crystals, 83 quadrupole couplings of various elements lay typically 10% from the measured ones, and within 25% four times in five, though small ones can be far off."}, "notes": ["The gradients are for atoms at rest. Vzz is the tensor's principal value of largest size. A coupling is the size of eQVzz/h, for the isotope's tabulated quadrupole moment Q (Stone, IAEA, INDC(NDS)-0833, 2021). A site's number counts its element's sites in the structure's order."], "caution": "Some of these results are doubtful; see the notes after them.", "values": {"sites": {"Y": {"Vzz_1e21_V_per_m2": -4.11, "asymmetry": 0.71}, "Ni1": {"Vzz_1e21_V_per_m2": -2.07, "asymmetry": 0.9, "isotope": "61Ni", "quadrupole_coupling_size_MHz": 8.11, "highest_NQR_line_MHz": 4.57}, "Ni2": {"Vzz_1e21_V_per_m2": -1.97, "asymmetry": 0.65, "isotope": "61Ni", "quadrupole_coupling_size_MHz": 7.71, "highest_NQR_line_MHz": 4.12}, "Ge1": {"Vzz_1e21_V_per_m2": 10.5, "asymmetry": 0.18, "Vzz_axis": "at 90° to its shortest bond (to Ni)", "isotope": "73Ge", "quadrupole_coupling_size_MHz": 49.7, "highest_NQR_line_MHz": 8.26}, "Ge2": {"Vzz_1e21_V_per_m2": -6.89, "asymmetry": 0.86, "Vzz_axis": "at 36° to its shortest bond (to Ni)", "isotope": "73Ge", "quadrupole_coupling_size_MHz": 32.6, "highest_NQR_line_MHz": 5.1}}}, "structure": {"cell": {"a": 5.541, "b": 14.432, "c": 7.215}, "sites": [["Y", "8f", 0, 0.1109, 0.406], ["Ni", "4a", 0, 0, 0], ["Ni", "8e", 0.25, 0.2755, 0.25], ["Ge", "8e", 0.25, 0.4411, 0.25], ["Ge", "8f", 0, 0.1847, 0.024]], "relaxed_in": "r²SCAN", "starting_structure": "a calculated one from the Alexandria database"}, "ground_state": {"method": "r²SCAN", "program": "our DFT code", "energy_above_hull_meV_per_atom": 103, "magnetic_order": "none"}, "notes_on_the_results": {"notes": ["By Löwdin's projections, Ge1's p orbital along the axis of Vzz holds 0.85 electrons, and the two across it 1.08 each on average; Ge2's p orbital along the axis of Vzz holds 1.11 electrons, and the two across it 0.98 each on average. These counts move charge from anions to cations, so they compare only between sites with like neighbours, and to about 0.03 electron. In our tests such counts followed large changes of a gradient, but not always those of about 10%.", "The gradient at Ni1 and Ni2 is less sure than the known error says. In our repeats of gradients over 0.3 × 10²¹ V/m² that passed our other checks, our DFT code's and VASP's sizes differed by over a quarter at 17 of 48 sites of Ni and 12 of 44 of Ir, against 4% of all others.", "At Y, Ni1 and Ni2, a coarser mesh of k-points may change the gradient by up to a quarter, or by 0.04 × 10²¹ V/m² where it is small.", "Where the asymmetry is near 1, Vzz's sign and axis say little."]}, "run_times": {"this_property": ["Our DFT code, r²SCAN single point with electric field gradients, 2 runs (18 atoms): 44 s (320 k-points) and 64 s (756 k-points) on 16 vCPUs (Intel Xeon).", "Our DFT code, r²SCAN single point (18 atoms, 320 k-points): 61 s on 16 vCPUs (Intel Xeon).", "Together these used 45 vCPU-minutes."]}}